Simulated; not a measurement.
{"series": "Ions by the loss of O from Te(O)X2, in the gas", "what_changes": "the ligand X", "about": "These values are gathered from the members' own records, and the series may have further members that aren't given here. A pair of members is compared in the methods that have both. The methods disagree on it if two put it in opposite orders, each by more than any stated margin, and it's otherwise too close to tell if one is within that margin. Signs are counted likewise. A percentage is null where the mean size is within the margin. Agreement between methods doesn't show that they're right.", "quantities": [{"quantity": "the threshold at 0 K of dissociative attachment, with the electron on what is lost, in eV", "methods_and_checks": ["A threshold is the least energy that an electron has to bring for the parts at rest, with no barrier or resonance calculated, and a negative one means that the step gives out energy. Single points in PySCF, in a triple-zeta basis with diffuse functions (quadruple zeta for CCSD(T)), on ωB97X-D3(BJ) structures, with a shared spin–orbit shift and, unless the value is vertical, zero-point energy. A member may never have been made. Each ion has the lowest form that any start reached. Other isomers weren't searched for, and may lie lower. Thresholds of attachment aren't checked against measurements."], "members": [{"member": "e⁻ + TeOF2 → TeF2 + O⁻ (X = F)", "ωB97M-V": 2.74, "PBE0-D3(BJ)": 2.9, "r²SCAN-D4": 3.1, "B2GP-PLYP-D3(BJ)": 2.97, "CCSD(T)": 3.05}, {"member": "e⁻ + TeOCl2 → TeCl2 + O⁻ (X = Cl)", "ωB97M-V": 2.07, "PBE0-D3(BJ)": 2.25, "r²SCAN-D4": 2.47, "B2GP-PLYP-D3(BJ)": 2.32, "CCSD(T)": 2.38}, {"member": "e⁻ + TeOBr2 → TeBr2 + O⁻ (X = Br)", "ωB97M-V": 1.92, "PBE0-D3(BJ)": 2.13, "r²SCAN-D4": 2.36, "B2GP-PLYP-D3(BJ)": 2.2, "CCSD(T)": 2.23}, {"member": "e⁻ + TeO(OH)2 → Te(OH)2 + O⁻ (X = OH, hydroxo)", "ωB97M-V": 2.56, "PBE0-D3(BJ)": 2.68, "r²SCAN-D4": 2.84, "B2GP-PLYP-D3(BJ)": 2.74, "CCSD(T)": 2.83}], "agreement": {"margin": 0.05, "all methods": {"on_each_member's_sign": {"agree": 4, "disagree": 0}, "on_each_pair's_order": {"agree": 6, "disagree": 0}}, "PBE0-D3(BJ) against ωB97M-V": {"on_each_member's_sign": {"agree": 4, "disagree": 0}, "on_each_pair's_order": {"agree": 6, "disagree": 0}, "mean_difference": 0.167, "mean_absolute_difference_as_percent_of_the_mean_size": 7.2, "mean_absolute_difference_in_changes_between_members_as_percent_of_their_mean_size": 9.8}, "r²SCAN-D4 against ωB97M-V": {"on_each_member's_sign": {"agree": 4, "disagree": 0}, "on_each_pair's_order": {"agree": 6, "disagree": 0}, "mean_difference": 0.37, "mean_absolute_difference_as_percent_of_the_mean_size": 15.9, "mean_absolute_difference_in_changes_between_members_as_percent_of_their_mean_size": 17.6}, "B2GP-PLYP-D3(BJ) against ωB97M-V": {"on_each_member's_sign": {"agree": 4, "disagree": 0}, "on_each_pair's_order": {"agree": 6, "disagree": 0}, "mean_difference": 0.235, "mean_absolute_difference_as_percent_of_the_mean_size": 10.1, "mean_absolute_difference_in_changes_between_members_as_percent_of_their_mean_size": 10.8}, "CCSD(T) against ωB97M-V": {"on_each_member's_sign": {"agree": 4, "disagree": 0}, "on_each_pair's_order": {"agree": 6, "disagree": 0}, "mean_difference": 0.3, "mean_absolute_difference_as_percent_of_the_mean_size": 12.9, "mean_absolute_difference_in_changes_between_members_as_percent_of_their_mean_size": 4.1}}}, {"quantity": "the threshold at 0 K of dissociative ionisation, in eV", "methods_and_checks": ["A threshold is the least energy that an electron has to bring for the parts at rest, with no barrier or resonance calculated, and a negative one means that the step gives out energy. Single points in PySCF, in a triple-zeta basis with diffuse functions (quadruple zeta for CCSD(T)), on ωB97X-D3(BJ) structures, with a shared spin–orbit shift and, unless the value is vertical, zero-point energy. A member may never have been made. Each ion has the lowest form that any start reached. Other isomers weren't searched for, and may lie lower. The check that follows covers only the members that are marked as within it. On 16 measured thresholds of dissociative ionisation (of halomethanes, three hydrides and three carbonyls), ωB97M-V is off by a mean of 0.25 eV (2.1%), which passes the limit of 3% that was set beforehand, as do its trends."], "members": [{"member": "e⁻ + TeOF2 → TeF2⁺ + O + 2 e⁻ (X = F)", "ωB97M-V": 13.45, "PBE0-D3(BJ)": 13.45, "r²SCAN-D4": 13.67, "B2GP-PLYP-D3(BJ)": 13.53, "CCSD(T)": 13.67}, {"member": "e⁻ + TeOCl2 → TeCl2⁺ + O + 2 e⁻ (X = Cl)", "ωB97M-V": 12.35, "PBE0-D3(BJ)": 12.34, "r²SCAN-D4": 12.59, "B2GP-PLYP-D3(BJ)": 12.46, "CCSD(T)": 12.59}, {"member": "e⁻ + TeOBr2 → TeBr2⁺ + O + 2 e⁻ (X = Br)", "ωB97M-V": 11.97, "PBE0-D3(BJ)": 11.95, "r²SCAN-D4": 12.21, "B2GP-PLYP-D3(BJ)": 12.07, "CCSD(T)": 12.2}, {"member": "e⁻ + TeO(OH)2 → Te(OH)2⁺ + O + 2 e⁻ (X = OH, hydroxo)", "ωB97M-V": 12.39, "PBE0-D3(BJ)": 12.34, "r²SCAN-D4": 12.54, "B2GP-PLYP-D3(BJ)": 12.42, "CCSD(T)": 12.6}], "agreement": {"margin": 0.05, "all methods": {"on_each_member's_sign": {"agree": 4, "disagree": 0}, "on_each_pair's_order": {"agree": 5, "disagree": 0, "too_close_to_tell": 1}}, "PBE0-D3(BJ) against ωB97M-V": {"on_each_member's_sign": {"agree": 4, "disagree": 0}, "on_each_pair's_order": {"agree": 5, "disagree": 0, "too_close_to_tell": 1}, "mean_difference": -0.02, "mean_absolute_difference_as_percent_of_the_mean_size": 0.2, "mean_absolute_difference_in_changes_between_members_as_percent_of_their_mean_size": 3.6}, "r²SCAN-D4 against ωB97M-V": {"on_each_member's_sign": {"agree": 4, "disagree": 0}, "on_each_pair's_order": {"agree": 5, "disagree": 0, "too_close_to_tell": 1}, "mean_difference": 0.212, "mean_absolute_difference_as_percent_of_the_mean_size": 1.7, "mean_absolute_difference_in_changes_between_members_as_percent_of_their_mean_size": 6.5}, "B2GP-PLYP-D3(BJ) against ωB97M-V": {"on_each_member's_sign": {"agree": 4, "disagree": 0}, "on_each_pair's_order": {"agree": 5, "disagree": 0, "too_close_to_tell": 1}, "mean_difference": 0.08, "mean_absolute_difference_as_percent_of_the_mean_size": 0.6, "mean_absolute_difference_in_changes_between_members_as_percent_of_their_mean_size": 5.8}, "CCSD(T) against ωB97M-V": {"on_each_member's_sign": {"agree": 4, "disagree": 0}, "on_each_pair's_order": {"agree": 5, "disagree": 0, "too_close_to_tell": 1}, "mean_difference": 0.225, "mean_absolute_difference_as_percent_of_the_mean_size": 1.8, "mean_absolute_difference_in_changes_between_members_as_percent_of_their_mean_size": 2.2}}}, {"quantity": "the threshold at 0 K of dissociative attachment, with the electron on what remains, in eV", "methods_and_checks": ["A threshold is the least energy that an electron has to bring for the parts at rest, with no barrier or resonance calculated, and a negative one means that the step gives out energy. Single points in PySCF, in a triple-zeta basis with diffuse functions (quadruple zeta for CCSD(T)), on ωB97X-D3(BJ) structures, with a shared spin–orbit shift and, unless the value is vertical, zero-point energy. A member may never have been made. Each ion has the lowest form that any start reached. Other isomers weren't searched for, and may lie lower. Thresholds of attachment aren't checked against measurements."], "members": [{"member": "e⁻ + TeOF2 → TeF2⁻ + O (X = F)", "ωB97M-V": 1.94, "PBE0-D3(BJ)": 1.95, "r²SCAN-D4": 2.23, "B2GP-PLYP-D3(BJ)": 2.06, "CCSD(T)": 2.28}, {"member": "e⁻ + TeOCl2 → TeCl2⁻ + O (X = Cl)", "ωB97M-V": 0.86, "PBE0-D3(BJ)": 0.91, "r²SCAN-D4": 1.15, "B2GP-PLYP-D3(BJ)": 1.0, "CCSD(T)": 1.15}, {"member": "e⁻ + TeOBr2 → TeBr2⁻ + O (X = Br)", "ωB97M-V": 0.68, "PBE0-D3(BJ)": 0.74, "r²SCAN-D4": 0.99, "B2GP-PLYP-D3(BJ)": 0.85, "CCSD(T)": 0.94}, {"member": "e⁻ + TeO(OH)2 → Te(OH)2⁻ + O (X = OH, hydroxo)", "ωB97M-V": 3.04, "PBE0-D3(BJ)": 3.01, "r²SCAN-D4": 3.18, "B2GP-PLYP-D3(BJ)": 3.1, "CCSD(T)": 3.26}], "agreement": {"margin": 0.05, "all methods": {"on_each_member's_sign": {"agree": 4, "disagree": 0}, "on_each_pair's_order": {"agree": 6, "disagree": 0}}, "PBE0-D3(BJ) against ωB97M-V": {"on_each_member's_sign": {"agree": 4, "disagree": 0}, "on_each_pair's_order": {"agree": 6, "disagree": 0}, "mean_difference": 0.0225, "mean_absolute_difference_as_percent_of_the_mean_size": 2.3, "mean_absolute_difference_in_changes_between_members_as_percent_of_their_mean_size": 3.8}, "r²SCAN-D4 against ωB97M-V": {"on_each_member's_sign": {"agree": 4, "disagree": 0}, "on_each_pair's_order": {"agree": 6, "disagree": 0}, "mean_difference": 0.258, "mean_absolute_difference_as_percent_of_the_mean_size": 15.8, "mean_absolute_difference_in_changes_between_members_as_percent_of_their_mean_size": 6.2}, "B2GP-PLYP-D3(BJ) against ωB97M-V": {"on_each_member's_sign": {"agree": 4, "disagree": 0}, "on_each_pair's_order": {"agree": 6, "disagree": 0}, "mean_difference": 0.123, "mean_absolute_difference_as_percent_of_the_mean_size": 7.5, "mean_absolute_difference_in_changes_between_members_as_percent_of_their_mean_size": 4.3}, "CCSD(T) against ωB97M-V": {"on_each_member's_sign": {"agree": 4, "disagree": 0}, "on_each_pair's_order": {"agree": 6, "disagree": 0}, "mean_difference": 0.277, "mean_absolute_difference_as_percent_of_the_mean_size": 17.0, "mean_absolute_difference_in_changes_between_members_as_percent_of_their_mean_size": 4.8}}}]}